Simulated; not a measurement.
{"material": "amorphous Be₀.₈Al₀.₂O₁.₁ on GaN", "family": "amorphous insulators on GaN and silicon carbide", "design": {"channel": "GaN", "host": "Be", "guest": "Al", "share": 0.2, "nitrogen": 0}, "what": "one cell of amorphous Be₀.₈Al₀.₂O₁.₁", "formula": "Al14Be56O77", "method": "Quenched from the melt with the learned potential PET-MAD, which also gave the vibrations, and relaxed with its cell in r²SCAN (our DFT code). The gap with vibrations is from one snapshot, so its difference from the gap at rest is noisy. A gap is at Γ. It passes over one filled level for every 20 anions, and up to as many empty ones that are spread over fewer than ten atoms. The optical permittivity is from r²SCAN in VASP.", "check_against_measurements": {"summary": "Barriers for holes were compared with 18 photoemission values from three groups, mostly of simple oxides on GaN. A change of insulator within one group's values was 0.63 eV off, against 1.03 eV for predicting no change, but among the metal oxides alone it was hardly better than predicting no change. Barriers for electrons failed the same check (1.6 eV off, no better than no change), and oxynitrides, the interface's own dipole and the other properties are unchecked.", "properties": {"barrier for holes": {"bar": "missed, with an error in a change of 0.63 eV, where 0.5 was allowed and predicting no change gives 1.03", "least_change_taken_as_resolved": "0.65 eV"}}, "failed": {"barrier for electrons": "an error in a change of 1.63 eV, against a bar of 0.50 and 1.60 for predicting no change"}}, "known_limit": "Against 12 measured cases on GaN and SiC, ten of this method's conduction edges were within about 0.8 eV, as often high as low. MgO's was about 3 eV too low, and that of an oxide of Al and Ti 1.5 eV too high. So a change in the barrier for electrons between insulators was no better than predicting none.", "caveats": ["By our own rule, a cell is partly crystallised if its cations' strongest Bragg peak is over half a perfect crystal's. Glassy ones have 0.15 to 0.4 of it, and some lie between.", "The hybrid's gaps of these glasses can miss those of real films by about 2 eV either way. Silica's is 9.9 eV against a measured 8.9 (Afanas'ev and Stesmans, 2000), and MgO's barriers on GaN are 2.3 eV for holes and 0.1 for electrons, against a measured 1.2 and 2.8 (Supardan and colleagues, 2019)."], "quench_ps": 15.0, "partly_crystallised": false, "density_g_cm3": 2.443, "optical_permittivity_zz": 2.61, "gap_ev": {"r2scan": 5.051, "hse06": 6.194, "dielectric_dependent_pbe0": 8.259, "dielectric_dependent_pbe0_with_vibrations": 7.818}, "cations": {"Al": {"anions_around": 4.214, "median_bond_angstrom": 1.777}, "Be": {"anions_around": 3.357, "median_bond_angstrom": 1.58}}, "largest_force_left_ev_angstrom": 0.042, "structure_from_learned_potential": {"lattice_angstrom": [[11.295, 0.0, 0.0], [0.0, 11.295, 0.0], [0.0, 0.0, 11.295]], "sites_fractional": [["O", 0.4791, 0.8969, 0.5224], ["O", 0.3308, 0.1359, 0.6639], ["Be", 0.534, 0.7921, 0.0222], ["O", 0.7834, 0.0577, 0.234], ["Be", 0.5764, 0.9835, 0.5574], ["O", 0.2843, 0.3157, 0.8734], ["O", 0.0174, 0.5639, 0.5697], ["O", 0.4572, 0.5017, 0.44], ["Be", 0.1206, 0.4023, 0.2535], ["O", 0.8736, 0.4139, 0.6661], ["Be", 0.6111, 0.8821, 0.8037], ["Be", 0.5056, 0.7588, 0.4864], ["O", 0.8432, 0.9963, 0.0143], ["Be", 0.9193, 0.445, 0.3616], ["O", 0.9291, 0.013, 0.7121], ["Be", 0.7843, 0.5562, 0.3047], ["Be", 0.1874, 0.9872, 0.9483], ["O", 0.7083, 0.9877, 0.6074], ["O", 0.2366, 0.5134, 0.5261], ["O", 0.3361, 0.5213, 0.7481], ["Al", 0.23, 0.4576, 0.8427], ["Be", 0.3177, 0.4962, 0.4173], ["Al", 0.5197, 0.405, 0.5474], ["Be", 0.3806, 0.1887, 0.1401], ["O", 0.8588, 0.4619, 0.234], ["Be", 0.511, 0.8399, 0.2672], ["O", 0.0843, 0.4395, 0.7937], ["Be", 0.4444, 0.8164, 0.6539], ["O", 0.0401, 0.3108, 0.1853], ["O", 0.4263, 0.2705, 0.4707], ["O", 0.4399, 0.5104, 0.1306], ["Be", 0.7925, 0.3081, 0.7071], ["Be", 0.665, 0.0242, 0.2925], ["O", 0.0652, 0.1631, 0.3751], ["Be", 0.1025, 0.4695, 0.5085], ["Be", 0.1283, 0.5938, 0.3034], ["O", 0.8291, 0.7911, 0.4327], ["Be", 0.3419, 0.275, 0.3606], ["Be", 0.9453, 0.8433, 0.4778], ["Al", 0.9976, 0.1152, 0.8079], ["O", 0.1733, 0.8285, 0.8877], ["O", 0.1107, 0.2003, 0.7451], ["O", 0.7004, 0.3038, 0.8127], ["Be", 0.1273, 0.8189, 0.3776], ["O", 0.8317, 0.5459, 0.4349], ["Be", 0.0122, 0.2657, 0.4531], ["O", 0.1842, 0.7024, 0.7093], ["Be", 0.8026, 0.2841, 0.9002], ["Be", 0.663, 0.5846, 0.1781], ["O", 0.4956, 0.3128, 0.6765], ["Be", 0.7994, 0.9633, 0.7075], ["Be", 0.8344, 0.6222, 0.7595], ["Be", 0.775, 0.6735, 0.4904], ["Be", 0.0263, 0.9331, 0.6595], ["Be", 0.014, 0.5282, 0.8755], ["O", 0.3549, 0.1756, 0.2711], ["O", 0.5724, 0.1114, 0.3395], ["O", 0.0685, 0.7247, 0.0802], ["O", 0.5567, 0.517, 0.6642], ["O", 0.1566, 0.9609, 0.6766], ["O", 0.0649, 0.4752, 0.3617], ["O", 0.4656, 0.83, 0.1299], ["O", 0.5195, 0.9635, 0.88], ["O", 0.6347, 0.5235, 0.3014], ["Be", 0.2473, 0.0422, 0.6052], ["O", 0.8899, 0.318, 0.4161], ["O", 0.4017, 0.3014, 0.0755], ["Be", 0.4136, 0.3199, 0.9358], ["Be", 0.6345, 0.3874, 0.3087], ["O", 0.4818, 0.4431, 0.9025], ["Al", 0.6394, 0.6501, 0.6671], ["Al", 0.0166, 0.3351, 0.7009], ["Be", 0.2207, 0.8589, 0.7462], ["Be", 0.9731, 0.0386, 0.0383], ["Be", 0.5536, 0.2038, 0.4413], ["O", 0.2487, 0.0331, 0.4692], ["O", 0.6419, 0.8892, 0.2868], ["O", 0.5553, 0.1237, 0.5642], ["O", 0.7578, 0.6709, 0.2249], ["Al", 0.3071, 0.5027, 0.2025], ["O", 0.2786, 0.6032, 0.3209], ["O", 0.9072, 0.8597, 0.2136], ["Al", 0.2591, 0.1821, 0.7949], ["O", 0.0684, 0.7165, 0.3092], ["O", 0.1566, 0.5167, 0.1638], ["O", 0.0015, 0.074, 0.1661], ["Al", 0.2955, 0.6117, 0.629], ["Al", 0.6631, 0.6598, 0.9507], ["O", 0.7154, 0.6229, 0.8158], ["Be", 0.1512, 0.8143, 0.0253], ["Be", 0.7686, 0.8997, 0.9499], ["O", 0.4917, 0.212, 0.8806], ["O", 0.8119, 0.3047, 0.038], ["O", 0.6404, 0.3293, 0.4402], ["O", 0.9828, 0.4997, 0.0074], ["O", 0.6091, 0.3285, 0.1874], ["O", 0.4759, 0.7253, 0.3488], ["O", 0.0592, 0.0466, 0.9348], ["O", 0.5714, 0.7879, 0.7136], ["Be", 0.4371, 0.2026, 0.6058], ["Be", 0.446, 0.0809, 0.3043], ["O", 0.2889, 0.0511, 0.8807], ["O", 0.6785, 0.8076, 0.005], ["Be", 0.1188, 0.0429, 0.4188], ["O", 0.9618, 0.6379, 0.8033], ["O", 0.4026, 0.7059, 0.5759], ["Be", 0.3384, 0.7158, 0.3632], ["Al", 0.0301, 0.6791, 0.6663], ["O", 0.4227, 0.0699, 0.0857], ["O", 0.6257, 0.6748, 0.4984], ["Be", 0.551, 0.5976, 0.393], ["Be", 0.0069, 0.7648, 0.1966], ["Be", 0.7602, 0.0635, 0.0988], ["Be", 0.4682, 0.481, 0.7686], ["Be", 0.0933, 0.5842, 0.0525], ["O", 0.7448, 0.9103, 0.818], ["Be", 0.4948, 0.3813, 0.1317], ["O", 0.7706, 0.2241, 0.5984], ["Al", 0.5279, 0.0944, 0.9707], ["Al", 0.7774, 0.8085, 0.2858], ["O", 0.2785, 0.3877, 0.3118], ["Be", 0.3331, 0.9304, 0.4252], ["Al", 0.3583, 0.9396, 0.1419], ["Be", 0.5014, 0.5451, 0.0033], ["Be", 0.6888, 0.1217, 0.6015], ["Be", 0.5673, 0.288, 0.7948], ["Be", 0.9072, 0.9949, 0.224], ["O", 0.9839, 0.8147, 0.6081], ["O", 0.6563, 0.1357, 0.0499], ["O", 0.0438, 0.924, 0.4168], ["O", 0.9075, 0.2452, 0.8154], ["O", 0.2186, 0.9231, 0.0783], ["O", 0.2594, 0.816, 0.4016], ["Be", 0.7764, 0.2973, 0.4834], ["O", 0.6488, 0.546, 0.0525], ["O", 0.5048, 0.6782, 0.9535], ["Al", 0.923, 0.3958, 0.1096], ["O", 0.1817, 0.5849, 0.9302], ["Be", 0.1824, 0.6971, 0.8525], ["Be", 0.0348, 0.1836, 0.2403], ["O", 0.4024, 0.9511, 0.2969], ["O", 0.8026, 0.64, 0.6268], ["Be", 0.6908, 0.265, 0.0967], ["Be", 0.8819, 0.5229, 0.572], ["O", 0.3558, 0.8753, 0.7393], ["O", 0.0743, 0.3342, 0.5535], ["Be", 0.389, 0.9684, 0.8283]]}, "structure_after_r2scan": {"lattice_angstrom": [[11.139, 0.057, -0.023], [0.057, 11.387, -0.009], [-0.023, -0.009, 11.33]], "sites_fractional": [["O", 0.4755, 0.898, 0.5209], ["O", 0.3331, 0.1342, 0.6649], ["Be", 0.5322, 0.7877, 0.0247], ["O", 0.7835, 0.0601, 0.2359], ["Be", 0.5725, 0.9849, 0.5581], ["O", 0.2836, 0.3157, 0.8733], ["O", 0.018, 0.562, 0.5708], ["O", 0.4595, 0.5025, 0.4402], ["Be", 0.1213, 0.4033, 0.2532], ["O", 0.8718, 0.41, 0.6611], ["Be", 0.6129, 0.8813, 0.8041], ["Be", 0.5048, 0.7592, 0.4877], ["O", 0.841, 0.9954, 0.0173], ["Be", 0.9197, 0.4436, 0.3614], ["O", 0.9286, 0.014, 0.7122], ["Be", 0.7849, 0.5575, 0.3062], ["Be", 0.1876, 0.0011, 0.9561], ["O", 0.7055, 0.9856, 0.6111], ["O", 0.239, 0.514, 0.5239], ["O", 0.3359, 0.5192, 0.7464], ["Al", 0.2304, 0.457, 0.8419], ["Be", 0.3199, 0.4974, 0.4153], ["Al", 0.5208, 0.4056, 0.5478], ["Be", 0.38, 0.1873, 0.14], ["O", 0.8584, 0.4621, 0.2343], ["Be", 0.5104, 0.8406, 0.2677], ["O", 0.0827, 0.4376, 0.7936], ["Be", 0.4433, 0.8142, 0.6579], ["O", 0.0414, 0.3113, 0.1856], ["O", 0.4242, 0.2717, 0.4691], ["O", 0.4392, 0.5076, 0.1276], ["Be", 0.7945, 0.3038, 0.7069], ["Be", 0.6639, 0.0252, 0.2932], ["O", 0.0679, 0.1631, 0.3746], ["Be", 0.1042, 0.4695, 0.5081], ["Be", 0.1263, 0.5944, 0.3039], ["O", 0.829, 0.7898, 0.432], ["Be", 0.3394, 0.2754, 0.3586], ["Be", 0.9441, 0.8449, 0.4779], ["Al", 0.9981, 0.1167, 0.8057], ["O", 0.1698, 0.8225, 0.8843], ["O", 0.1116, 0.2002, 0.7427], ["O", 0.6993, 0.3034, 0.8112], ["Be", 0.1262, 0.8198, 0.3783], ["O", 0.8313, 0.5452, 0.4361], ["Be", 0.0158, 0.2659, 0.4524], ["O", 0.1841, 0.6997, 0.707], ["Be", 0.8024, 0.2855, 0.8996], ["Be", 0.6664, 0.5827, 0.1768], ["O", 0.4932, 0.314, 0.6753], ["Be", 0.7998, 0.9606, 0.7095], ["Be", 0.8348, 0.6278, 0.7609], ["Be", 0.7757, 0.674, 0.4909], ["Be", 0.0261, 0.9329, 0.6599], ["Be", 0.0144, 0.5281, 0.8754], ["O", 0.3496, 0.1753, 0.2699], ["O", 0.5693, 0.1118, 0.3398], ["O", 0.0701, 0.7263, 0.0802], ["O", 0.5588, 0.5156, 0.664], ["O", 0.1571, 0.9606, 0.6779], ["O", 0.065, 0.4758, 0.3618], ["O", 0.4624, 0.8279, 0.1309], ["O", 0.5223, 0.9669, 0.8779], ["O", 0.6349, 0.5244, 0.3006], ["Be", 0.2489, 0.0404, 0.6075], ["O", 0.8913, 0.3174, 0.415], ["O", 0.4044, 0.2979, 0.0747], ["Be", 0.4142, 0.3189, 0.9354], ["Be", 0.636, 0.389, 0.3101], ["O", 0.4826, 0.4408, 0.9016], ["Al", 0.6386, 0.6495, 0.667], ["Al", 0.0182, 0.3348, 0.6983], ["Be", 0.2195, 0.8596, 0.7511], ["Be", 0.971, 0.0413, 0.0391], ["Be", 0.5533, 0.2052, 0.4406], ["O", 0.2509, 0.0312, 0.472], ["O", 0.6421, 0.891, 0.2857], ["O", 0.5551, 0.1248, 0.5626], ["O", 0.7591, 0.6708, 0.2256], ["Al", 0.3066, 0.5047, 0.2012], ["O", 0.2794, 0.604, 0.3196], ["O", 0.9076, 0.8615, 0.2137], ["Al", 0.2615, 0.1835, 0.7946], ["O", 0.067, 0.7175, 0.3104], ["O", 0.1538, 0.5186, 0.164], ["O", 0.0026, 0.0753, 0.1664], ["Al", 0.2966, 0.6106, 0.6284], ["Al", 0.6638, 0.6587, 0.9513], ["O", 0.7149, 0.6228, 0.8162], ["Be", 0.1497, 0.8158, 0.0199], ["Be", 0.7684, 0.898, 0.9524], ["O", 0.4901, 0.2106, 0.8779], ["O", 0.8125, 0.3049, 0.0373], ["O", 0.6416, 0.3301, 0.4413], ["O", 0.98, 0.5014, 0.0071], ["O", 0.6109, 0.3297, 0.1894], ["O", 0.4766, 0.7264, 0.3494], ["O", 0.0576, 0.0528, 0.9362], ["O", 0.5726, 0.7878, 0.7143], ["Be", 0.4354, 0.2043, 0.6042], ["Be", 0.4408, 0.0806, 0.3071], ["O", 0.2887, 0.0535, 0.8812], ["O", 0.6774, 0.8056, 0.005], ["Be", 0.1203, 0.0428, 0.4195], ["O", 0.9641, 0.639, 0.8027], ["O", 0.4036, 0.7063, 0.5785], ["Be", 0.3379, 0.7163, 0.3608], ["Al", 0.029, 0.6791, 0.6638], ["O", 0.4216, 0.0687, 0.0853], ["O", 0.626, 0.6752, 0.4995], ["Be", 0.5521, 0.5983, 0.3933], ["Be", 0.0077, 0.7662, 0.1963], ["Be", 0.7585, 0.0645, 0.1014], ["Be", 0.4695, 0.4782, 0.7674], ["Be", 0.0918, 0.5857, 0.052], ["O", 0.749, 0.9053, 0.8197], ["Be", 0.4943, 0.3796, 0.132], ["O", 0.7741, 0.2191, 0.5977], ["Al", 0.5268, 0.0953, 0.9701], ["Al", 0.778, 0.8079, 0.285], ["O", 0.2797, 0.3896, 0.3087], ["Be", 0.3371, 0.9277, 0.4298], ["Al", 0.3567, 0.9404, 0.142], ["Be", 0.5021, 0.5423, 0.0017], ["Be", 0.6898, 0.1193, 0.601], ["Be", 0.5655, 0.2863, 0.793], ["Be", 0.9089, 0.9958, 0.2256], ["O", 0.9827, 0.8156, 0.608], ["O", 0.6548, 0.1382, 0.0513], ["O", 0.0422, 0.926, 0.4165], ["O", 0.907, 0.2459, 0.8133], ["O", 0.2162, 0.9252, 0.0746], ["O", 0.2596, 0.8157, 0.4029], ["Be", 0.7787, 0.2964, 0.4856], ["O", 0.6518, 0.545, 0.0516], ["O", 0.5032, 0.6756, 0.9546], ["Al", 0.9226, 0.3973, 0.1091], ["O", 0.1798, 0.5829, 0.9287], ["Be", 0.1791, 0.6933, 0.8493], ["Be", 0.0367, 0.1846, 0.2401], ["O", 0.4007, 0.9515, 0.2966], ["O", 0.8042, 0.6407, 0.6277], ["Be", 0.6913, 0.2651, 0.0979], ["Be", 0.8818, 0.5209, 0.5729], ["O", 0.356, 0.8752, 0.7431], ["O", 0.0785, 0.3346, 0.5521], ["Be", 0.3897, 0.9699, 0.829]]}, "run_times": ["r²SCAN and HSE06 on the channel's crystal in our DFT code (4 atoms): 11 s on 16 vCPUs (Intel Xeon).", "melt, quench and vibrations of the glass with PET-MAD, 6 runs (147 atoms): 2,526 to 6,368 s each on 4 vCPUs (AMD EPYC).", "r²SCAN relaxation of the glass in our DFT code, 6 runs (147 atoms): 114 to 233 s each on 16 vCPUs (AMD EPYC).", "levels of the glass in our DFT code, once with HSE06 and twice with dielectric-dependent PBE0, 6 runs (147 atoms): 139 to 283 s each on 16 vCPUs (AMD EPYC, Intel Xeon).", "melt and quench of the insulator on the channel with PET-MAD, 10 runs (324 atoms): 936 to 5,584 s each on 16 vCPUs (AMD EPYC, Intel Xeon).", "r²SCAN relaxation of the stack in our DFT code, 10 runs (414 atoms): 238 to 607 s each on 16 vCPUs (AMD EPYC, Intel Xeon)."]}